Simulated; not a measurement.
{"formula": "BN", "space_group": "F-43m", "property": "the electronic and static permittivities, Born charges and optical vibrations at Γ", "method": {"name": "the dielectric response, starting from the crystal as relaxed in r²SCAN+rVV10", "program": "our DFT code", "run_in": "r²SCAN+rVV10", "as_run": ["Our DFT code calculated the response to a field by perturbation theory in r²SCAN, and the vibrations at Γ from displacements in r²SCAN+rVV10, for the relaxed crystal."], "by_quantity": ["birefringence: r²SCAN, of the electrons alone, at long wavelengths; in size", "electronic permittivity: r²SCAN", "refractive index: r²SCAN, of the electrons alone, at long wavelengths"], "in_general": "Perturbation theory gives the electronic permittivity and, except in most magnets, the Born charges. Where it can't take the ground state's functional, another stands in. Harmonic vibrations give the ions' part. Against measurements, r²SCAN's electronic permittivity was typically 5% off (HSE06's 2%), at worst 31% high or 66% low, and the top frequency 3%. Across 120 crystals, r²SCAN's static permittivity was typically 4% off below 20, and 21% above. Our DFT code gives the electrons' response and force constants. A repeat uses VASP. Our own scripts take slopes where runs give only forces or Berry phases, impose symmetry and sum rules, find the modes, and apply Gonze and Lee's formulas."}, "notes": ["Our DFT code calculated the response to a field by perturbation theory in r²SCAN, and the vibrations at Γ from displacements in r²SCAN+rVV10, for the relaxed crystal."], "structure": {"cell": {"a": 3.607}, "sites": [["B", "4a", 0, 0, 0], ["N", "4c", 0.25, 0.25, 0.25]], "relaxed_in": "r²SCAN+rVV10", "starting_structure": "a measured one from the Crystallography Open Database"}, "values": {"electronic_permittivity": "4.45 (in r²SCAN)", "static_permittivity": 6.9, "refractive_index": "2.11 (in r²SCAN)", "birefringence": "0 (in r²SCAN)", "lowest_optical_vibration_at_Γ_in_cm⁻¹": 1047, "highest_vibration_at_Γ_without_the_longitudinal_shift_in_cm⁻¹": 1047, "highest_vibration_at_Γ_with_the_longitudinal_shift_in_cm⁻¹": 1305}, "notes_on_the_results": {"notes": ["Electronic permittivity ε∞, with the ions held: 4.45. Well below the gap and above the vibrations, the mean gives a refractive index of 2.110.", "Born charges in e, as means over directions: B +1.98, N −1.98.", "Static permittivity, with the ions free and the cell held: 6.91. The ions' part comes from the vibration at 1047 cm⁻¹, whose kinetic energy is 56% B and 44% N.", "Optical vibrations at Γ, without the longitudinal shift, in cm⁻¹: 1047* (×3). Those marked * are infrared-active. With the field that a long polar wave brings, the highest frequency in any direction is 1305 cm⁻¹."]}, "run_times": {"this_calculation": ["Our DFT code, r²SCAN+rVV10 finite-difference Γ-point phonons with their ground state (2 atoms, 9×9×9 k-mesh): 14 s on 4 vCPUs (Intel Xeon).", "Our DFT code, r²SCAN DFPT permittivity and Born charges with their ground state (2 atoms, 9×9×9 k-mesh, 10×10×10 k-mesh for the field's response in a reduced basis): 16 s on 4 vCPUs (Intel Xeon).", "Together these used 2.0 vCPU-minutes."]}}